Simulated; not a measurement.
{"formula": "Ca3Ni3Ga8", "space_group": "Immm", "property": "optical response and colour of a metal", "method": {"name": "r²SCAN", "program": "dft", "known_error": "In our tests on 21 metals, its reflectance near 633 nm missed the measured one by 4 percentage points in the median, but by 19 to 28 in copper, TiN and AuAl₂, and in an earlier test by 38 in VN."}, "notes": ["The spectrum is that of independent particles, without local fields or spin–orbit coupling. The free electrons' damping isn't calculated, but taken as 0.1 eV. The transitions between bands are smeared by 0.1 eV, and their lifetimes, which would smooth peaks and dips, are left out.", "A reflectance is a flat surface's at normal incidence, and the colour is that of its mirror reflection in daylight. They and ε are means over polarisations. The film is free-standing and has that mean ε, and the sunlight is AM1.5G. The sphere is far smaller than the wavelength, and a value for a range is a mean over photon energy. The dip is the lowest clear local minimum from 390 to 750 nm, and its place is only rough.", "The lowest plasmon is taken as the first energy at which ε₁ rises through zero with an ε₂ under 2, or under 5 if that zero is sharp. The strongest peak of energy loss can lie far higher. Over 8 eV ε₁ often grazes zero, so the plasmon can be many eV wide, and another zero could have counted. Its energy hasn't been tested against measurement."], "values": {"unscreened_plasma_energy_of_free_electrons_eV": 3.68, "least_unscreened_plasma_energy_over_polarisations_eV": 3.06, "polarisation_of_plasmon_and_onset": "along a", "lowest_plasmon_eV": 14.0, "interband_onset_eV": null, "reflectance_percent": {"450 nm": 50, "550 nm": 53, "633 nm": 56, "650 nm": 57}, "permittivity_at_633_nm": {"ε1": -2.7, "ε2": 20}, "dip_in_reflectance": {"wavelength_nm": 460, "reflectance_percent": 50}, "interband_ε2": {"0.5 eV": 65, "0.75 eV": 38, "1 eV": 32, "1.25 eV": 35, "1.5 eV": 27, "2 eV": 19, "3 eV": 15, "5 eV": 7.1}, "plasmonic_quality_−ε1/ε2_at_633_nm": 0.14, "colour_CIELAB": {"L*": 78, "a*": 0, "b*": 4, "C*": 4}, "sunlight_absorbed_by_an_opaque_piece_percent": 41, "daylight_through_a_10_nm_film_percent": 24, "width_of_hyperbolic_range_eV": 0.0, "absorption_of_a_small_sphere_in_water_um2_per_um3": {"400 to 700 nm": 16, "700 to 1350 nm": 5.0}, "mean_interband_ε2_from_800_to_2500_nm": 37}, "structure": {"cell": {"a": 4.154, "b": 9.671, "c": 12.177}, "sites": [["Ca", "2a", 0, 0, 0], ["Ca", "4i", 0, 0, 0.3216], ["Ni", "2d", 0.5, 0, 0.5], ["Ni", "4h", 0, 0.2249, 0.5], ["Ga", "8l", 0, 0.2904, 0.1142], ["Ga", "8l", 0, 0.3576, 0.3312]], "relaxed_in": "r²SCAN", "starting_structure": "a calculated one from the Alexandria database"}, "ground_state": {"method": "r²SCAN", "program": "dft", "energy_above_hull_meV_per_atom": 66, "magnetic_order": "none"}, "notes_on_the_results": {"notes": ["The free electrons' plasma energy is 3.68 eV (4.5 along a, 3.3 along b and 3.1 along c). The plasmon is given for light polarised along a, where the crystal conducts best. That polarisation's ε₁ first rises through zero at 0.95 eV, but with an ε₂ of 26 that is too damped to count as a plasmon. The lowest zero that is sharp, or has little loss, is the plasmon at 14.00 eV.", "For light polarised along a, the ε₂ of the transitions between bands is already over 1 at 0.3 eV, the lowest energy that is looked at, so no onset is given. A clear window, in which it stays under 1 just above the plasmon, is looked for only where the plasmon lies under 5 eV.", "At 633 nm, depending on the polarisation, it reflects 54% along a, 56% along b and 59% along c, a contrast of 5 points.", "The absorption of a small sphere of it in water has no strong, clear peak between 0.5 and 5 eV, but rises to 76 μm² per μm³ by 5 eV. The sphere's plasmon needs ε₁ near −3.5 and a small ε₂.", "From 0.70 eV to 1.33 eV, ε₁ is negative for one polarisation and positive for another, and that is the widest of several such stretches. But to count as hyperbolic it has to be larger in size than ε₂ in both, and no such range is 0.05 eV wide. Within that stretch it comes nearest at 0.96 eV, where ε is 0.35 + 26i along a, −18 + 33i along b and 14 + 41i along c."]}, "run_times": {"this_property": ["r²SCAN single point with independent-particle optics (14 atoms, 288 k-points, 144-point k-mesh for the optics, 199 bands, k·p interpolation between the k-points): 2.0 min on 4 vCPUs (AMD EPYC)."]}}